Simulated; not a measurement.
{"material": "amorphous Sn₅₂In₂₆Ga₂₂ oxide", "nominal_atomic_percent": {"Ga": 7.97, "In": 9.42, "O": 63.77, "Sn": 18.84}, "how_its_cells_were_made": "The learned potential PET-MAD-S 1.6 cooled 6 melts of about 101 atoms (starting temperature 3500 to 4000 K) at 78 to 250 K/ps, with its pressure corrected to DFT's, to 45% of their starting temperature, and then to 300 K in a few ps. VASP, in r²SCAN+rVV10 without spin, then relaxed each glass's atoms and volume at 0 K. Springs kept the hot anions from pairing. So fast a quench leaves more disorder than a real glass has, and the composition may really crystallise or unmix.", "cell": "Number 5 of 6. One cell's values scatter about the glass's.", "atoms_in_the_cell": {"Ga": 8, "In": 10, "O": 65, "Sn": 19}, "structure": {"method": "A learned potential's quench, last relaxed in r²SCAN+rVV10 by our DFT code.", "cubic_cell_side_angstrom": 10.899, "positions_angstrom": {"Ga": [[6.88, 8.18, 5.29], [10.06, 2.86, 4.9], [0.63, 4.96, 8.65], [1.2, 1.79, 3.11], [1.09, 4.86, 5.32], [8.63, 5.53, 5.31], [3.9, 5.11, 10.08], [10.36, 10.31, 9.67]], "In": [[2.75, 0.08, 8.52], [8.77, 2.16, 8.11], [1.83, 8.02, 10.53], [8.07, 1.85, 1.55], [9.03, 7.77, 7.9], [2.48, 10.03, 4.24], [4.7, 3.62, 1.81], [8.23, 0.56, 4.67], [1.5, 7.08, 3.42], [6.52, 7.16, 10.35]], "O": [[3.3, 4.76, 0.94], [5.39, 7.53, 6.2], [0.95, 3.07, 4.48], [0.66, 10.66, 8.34], [3.41, 9.35, 0.45], [2.0, 5.93, 9.9], [1.63, 4.43, 7.1], [8.57, 5.78, 3.43], [8.97, 9.87, 3.57], [2.57, 5.37, 4.27], [4.41, 2.78, 3.79], [5.36, 6.75, 1.36], [10.14, 4.55, 5.59], [6.27, 8.69, 8.77], [10.35, 5.69, 10.88], [8.23, 7.15, 6.05], [7.77, 5.79, 0.83], [9.83, 4.07, 8.47], [7.16, 0.61, 8.04], [8.83, 9.4, 9.22], [9.17, 8.18, 1.68], [4.78, 1.59, 1.41], [2.13, 1.48, 7.04], [3.74, 3.59, 9.04], [0.73, 0.45, 4.49], [1.28, 3.03, 1.64], [1.78, 0.88, 10.48], [1.0, 9.05, 3.0], [2.51, 8.71, 8.71], [0.37, 5.6, 2.44], [0.66, 6.79, 5.33], [4.37, 10.05, 7.5], [4.43, 4.38, 6.15], [6.47, 1.67, 5.24], [2.4, 7.16, 1.46], [6.92, 0.62, 2.85], [9.67, 1.46, 6.27], [1.95, 9.59, 6.17], [4.37, 0.72, 9.79], [10.32, 9.07, 6.7], [4.7, 6.65, 9.42], [5.49, 5.58, 4.15], [1.0, 3.64, 10.03], [6.81, 7.91, 3.43], [0.27, 9.34, 0.11], [7.34, 3.4, 8.96], [4.27, 0.08, 4.99], [5.13, 9.82, 2.5], [6.88, 1.25, 10.63], [9.82, 1.19, 9.74], [0.05, 0.89, 1.84], [7.54, 4.16, 5.77], [3.47, 7.98, 3.92], [8.68, 10.69, 1.03], [8.03, 6.37, 9.15], [7.0, 9.97, 5.66], [6.62, 3.83, 2.68], [0.05, 6.78, 8.19], [2.76, 0.62, 2.68], [9.03, 2.18, 3.59], [3.02, 6.98, 6.92], [6.64, 9.05, 0.4], [4.94, 2.01, 7.49], [5.52, 4.06, 10.77], [9.27, 3.23, 0.55]], "Sn": [[4.01, 6.29, 5.31], [7.37, 9.52, 2.23], [3.21, 3.14, 7.19], [4.11, 8.18, 1.96], [1.33, 4.89, 0.75], [4.95, 0.86, 3.32], [5.92, 3.62, 4.86], [9.55, 6.29, 1.72], [1.16, 7.91, 6.94], [3.36, 0.43, 0.66], [6.71, 5.92, 2.63], [10.36, 9.86, 2.01], [4.44, 8.11, 7.98], [0.21, 2.09, 0.14], [7.1, 10.33, 9.75], [5.57, 2.45, 9.49], [8.64, 4.64, 10.0], [5.66, 0.33, 6.57], [0.39, 0.05, 6.41]]}}, "density": {"method": "The volume that VASP's r²SCAN+rVV10 gave after the learned potential's quench.", "known_error": "It was 4% from the measured density (root mean square) in 45 oxide glasses and dense films.", "g_per_cm3": 6.41}, "thermal_conductivity": {"method": "Calculated by the harmonic theory of Allen and Feldman, in r²SCAN+rVV10 without spin, by our plane-wave PAW DFT code. That relaxed the cell's atoms again at its volume, to 0.003 eV/Å, and found its force constants by perturbation theory, at 500 eV and Γ. They were interpolated to 4×4×4 wavevectors, with the long-ranged forces of the Born charges. A mode's diffusivity sums its couplings to the others by the heat flux, and we gave that sum's delta function a Gaussian's standard deviation of 1.1 meV, which is four spacings of the lower half of the modes. The modes have Bose–Einstein statistics, and the structure is frozen at every temperature. Anharmonicity, the long free paths of sound waves, any electrons' heat and a film's interfaces are left out.", "known_error": "It usually reads low, and it failed its check on films. For about 55 bulk oxide glasses at room temperature, it gave a median 0.8 of the measured value, and 0.65 to 1.1 for eight in ten. About a quarter of those were measured as diffusivities, which we multiplied by our own heat capacities. For 19 oxide and nitride films the median was 0.8 too, but that range was 0.5 to 1.6, and it predicted the changes between one laboratory's films no better than assuming none. In–Zn and In–Ga–Zn oxides read 0.45 to 0.75, and no oxide of Hf or Zr could be checked. Other temperatures are nearly unchecked, and the cold values can be much lower still, as Si₃N₄'s was at 100 K.", "at_300_k_w_per_m_k": 0.819, "along_x_y_and_z_at_300_k_w_per_m_k": [0.783, 0.879, 0.794], "by_temperature_w_per_m_k": {"100 K": 0.437, "150 K": 0.587, "200 K": 0.693, "250 K": 0.767, "300 K": 0.819, "400 K": 0.882, "500 K": 0.916, "600 K": 0.937}}, "dielectric_response": {"method": "Perturbation theory in r²SCAN+rVV10 by our DFT code, on a shifted 2×2×2 mesh, with the ions' part from the harmonic modes at Γ. One soft mode can dominate that part in a cell.", "known_error": "These weren't themselves checked against measurements. In 356 oxide cells both constants were a median 2% above those of a method in VASP, whose static constant erred by about 25% against measured oxides. That one was 1.6 to 1.8 times too high for five of nine films with much La or Zr, and only 0.4 to 0.6 of the four highest measured constants, those of Nb₂O₅, SrTa₂O₆, LaLuO₃ and a bismuth borate.", "electronic_dielectric_constant": 4.2, "static_dielectric_constant": 13.0, "mean_born_charges_e": {"Ga": 3.1, "In": 3.31, "O": -2.08, "Sn": 4.06}}, "notes_on_the_results": {"remarks": ["1 of the 6 melts showed Bragg peaks at first, and ended amorphous only when cooled again, faster."]}, "run_times": ["r²SCAN+rVV10 relaxation, perturbation theory with a field and Allen–Feldman sums in our DFT code (102 atoms): 650 s on 16 vCPUs (AMD EPYC)."]}